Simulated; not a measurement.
{"formula": "Ba2BiScO6", "space_group": "Fm-3m", "property": "Seebeck coefficient against doping and temperature", "of": {"carriers": "electrons"}, "method": {"name": "Boltzmann equation at a constant relaxation time, on r²SCAN's bands with spin–orbit coupling", "program": "The DFT code and BoltzTraP2 26.3.1", "known_error": "In our only tests with gaps over 1 eV in r²SCAN, on three oxides and TiCoSb, whose gaps reach 2.2 eV, it fell short of all 14 measured coefficients, typically by a third."}, "notes": ["BoltzTraP2 interpolated the bands from 71 k-points that symmetry leaves distinct, and misses further points near the edges by about 1 meV.", "Each mass is that of one parabolic band with as many electrons and the same conductivity or Seebeck coefficient.", "While one sign of carrier conducts, the coefficient depends on how the relaxation time changes with energy, and not on its length. The second set of values has scattering in proportion to the density of states, which in doped crystals missed measurements by more, nearly always falling short, and sometimes had the wrong sign.", "The highest power factor is sought among the dopings of 10¹⁷ to 10²¹ per cm³ that give the coefficient the carriers' own sign, and leave the Fermi level within 0.5 eV of the gap.", "Doping only moves the Fermi level in the static crystal's bands, which is crude at 10²¹ per cm³. Phonon drag and polarons are left out, and whether the crystal can be so doped or so heated isn't calculated.", "The remaining notes are on the crystal's structure and ground state.", "The gap in r²SCAN is typically 20 to 30% too narrow, by our tests."], "structure": {"cell": {"a": 8.383}, "sites": [["Ba", "8c", 0.25, 0.25, 0.25], ["Bi", "4a", 0, 0, 0], ["Sc", "4b", 0.5, 0.5, 0.5], ["O", "24e", 0.2499, 0, 0]], "relaxed_in": "r²SCAN", "starting_structure": "a calculated one from the Alexandria database"}, "values": {"net_doping_per_cm3": [1e+18, 1e+19, 1e+20, 1e+21], "seebeck_coefficient_microvolt_per_K": {"300 K": [-513, -317, -141, -41], "600 K": [-612, -414, -225, -79], "900 K": [-670, -472, -278, -111]}, "seebeck_coefficient_with_scattering_by_density_of_states_microvolt_per_K": {"300 K": [-458, -264, -96, -16], "600 K": [-550, -352, -166, -33], "900 K": [-603, -406, -213, -54]}, "conductivity_over_relaxation_time_1e18_per_ohm_m_s": {"300 K": [0.05, 0.49, 4.8, 41], "600 K": [0.047, 0.47, 4.6, 40], "900 K": [0.043, 0.43, 4.3, 37]}, "fermi_level_above_the_conduction_band_bottom_eV": {"300 K": [-0.09, -0.03, 0.06, 0.26], "600 K": [-0.24, -0.12, 0.02, 0.25], "900 K": [-0.41, -0.23, -0.04, 0.23]}, "conductivity_mass_in_electron_masses": {"300 K": [0.57, 0.57, 0.58, 0.68], "600 K": [0.6, 0.6, 0.61, 0.71], "900 K": [0.65, 0.65, 0.66, 0.77]}, "seebeck_mass_in_electron_masses": {"300 K": [1.2, 1.2, 1.2, 1.4], "600 K": [1.3, 1.3, 1.3, 1.4], "900 K": [1.3, 1.3, 1.3, 1.4]}, "highest_power_factor_over_relaxation_time_1e10_W_per_m_K2_s": {"300 K": 9.8, "600 K": 29, "900 K": 48}, "doping_at_that_power_factor_per_cm3": {"300 K": 2e+20, "600 K": 4e+20, "900 K": 6e+20}, "seebeck_coefficient_at_that_power_factor_microvolt_per_K": {"300 K": -112, "600 K": -129, "900 K": -148}, "gap_of_these_bands_eV": 2.41}, "ground_state": {"method": "r²SCAN", "program": "dft", "energy_above_hull_meV_per_atom": 0, "magnetic_order": "none"}, "notes_on_the_results": {"notes": ["The bands have a gap of 2.41 eV, against a gap of 2.38 eV without spin–orbit coupling.", "Within 0.3 eV of their bottom, the conduction bands have minima at X (3 valleys) and at Γ (one valley, 0.10 eV higher). Valleys with a barrier of under 15 meV between them count as one."]}, "run_times": {"this_property": ["r²SCAN+SOC single point with band energies, 2 runs (10 atoms, 4×4×4 k-mesh): 6 s (bands at 20 k-points) and 10 s (bands at 74 k-points) on 16 vCPUs (AMD EPYC).", "r²SCAN+SOC single point with band energies (10 atoms, 4×4×4 k-mesh, bands at 5 k-points): 17 s on 4 vCPUs (Intel Xeon).", "BoltzTraP2, band interpolation and Boltzmann transport (10 atoms, 10 bands, 71 irreducible k-points): 5 s on 4 vCPUs (Intel Xeon).", "BoltzTraP2, band interpolation and search for valleys (10 atoms, 10 bands, 71 irreducible k-points): 2 s on 4 vCPUs (Intel Xeon).", "Together these used 5.9 vCPU-minutes."]}}